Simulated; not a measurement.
{"formula": "Fe2CoRh9", "space_group": "P4/mmm", "property": "relaxed structure and formation energy", "method": {"name": "r²SCAN", "program": "dft", "known_error": "On magnetic metals in our tests, it missed measured formation enthalpies by 0.08 eV per atom and volumes by 2% on average. Its competing phases and elements may have used any of our builds. Put on one zero, their energies agreed within 0.13 meV per atom in nine of ten, but about one magnetic run in fifty ended in another state."}, "notes": ["A learned potential took the relaxation's first steps, and DFT finished it. No distortion of lower symmetry was looked for, except any that an order of spins or orbitals brings, so the crystal may be unstable against one.", "The hull is built from a list of measured and predicted phases of these elements, in the same method. Most of those were relaxed by a learned potential and then loosely by DFT, which in a few left the potential's cell as it was.", "In our tests the cohesive energies of 22 transition metals missed by 0.4 eV per atom on average, and a compound carries its elements' errors in proportion.", "The states at the Fermi level are averaged over about 0.1 eV.", "A label such as Rh1 counts that element's sites, in the structure's order.", "The formation energy is relative to ferromagnetic bcc Fe, ferromagnetic fcc Co (lower in r²SCAN than its usual form) and fcc Rh.", "Our list of phases has no other structure of this formula, so none was compared.", "r²SCAN puts the magnetic metals Cr, Fe and Co too low in energy beside many of their compounds, so one that has been made can seem unstable, most of all where that element is among its competing phases. In our tests, the formation energies of CoSb, Co₂P, Zr₂Co, HfCo₂, FeGe, FeSi and Cr₃Si lay about 0.1 to 0.2 eV per atom above measured ones, but those of Pt's alloys with Cr or Fe (CrPt₃, FePt, FePt₃ and Fe₃Pt) lay about as far below.", "r²SCAN can give a metal moments that are too large, or that the real one lacks, and can choose the wrong order."], "caution": "Some of these results are doubtful; see the notes after them.", "values": {"formation_energy_eV_per_atom": -0.062, "energy_above_hull_meV_per_atom": 25, "cohesive_energy_eV_per_atom": 5.31, "band_gap_eV": 0.0, "states_at_fermi_level_per_eV_per_atom": 0.82, "unenhanced_sommerfeld_coefficient_mJ_per_K2_per_mol_of_atoms": 1.93, "density_g_per_cm3": 11.32, "volume_Å3_per_atom": 13.41, "magnetic_order": "antiferromagnetic", "kind_of_order_is_decided_in_this_method": false, "net_moment_μB_per_formula_unit": 0.0, "dimensions_of_bonding": 3, "is_polar": false, "nearest_neighbours_Å": {"Co–Rh": 2.65, "Rh–Rh": 2.65, "Fe–Rh": 2.67}, "neighbours": {"Fe": "12 Rh (8 at 2.67 and 4 at 2.68 Å) [cuboctahedron]", "Co": "12 Rh (8 at 2.65 and 4 at 2.67 Å) [cuboctahedron]", "Rh1": "8 Rh at 2.65 Å and 4 Co at 2.67 Å [cuboctahedron]", "Rh2": "8 Rh at 2.67 Å and 4 Fe at 2.67 Å [cuboctahedron]", "Rh3": "4 Fe at 2.67 Å and 8 Rh (4 at 2.67 and 4 at 2.68 Å) [cuboctahedron]", "Rh4": "2 Co at 2.65 Å, 8 Rh (2 at 2.65, 4 at 2.67 and 2 at 2.68 Å) and 2 Fe at 2.68 Å [cuboctahedron]"}, "shortest_distances_of_other_pairs_Å": {"Fe–Fe": 3.77, "Co–Co": 3.77, "Fe–Co": 3.78}, "lowest_mixture_of_other_formulas": [{"formula": "FeRh7", "space_group": "Fm-3m", "share_of_atoms": 0.682, "formation_energy_eV_per_atom": -0.065, "structure_is_from": "Alexandria"}, {"formula": "FeRh", "space_group": "Pm-3m", "share_of_atoms": 0.163, "formation_energy_eV_per_atom": -0.235, "structure_is_from": "the Materials Project"}, {"formula": "Co7Rh6", "space_group": "R-3m", "share_of_atoms": 0.155, "formation_energy_eV_per_atom": -0.029, "structure_is_from": "our own calculations"}], "energy_above_that_mixture_meV_per_atom": 25}, "structure": {"cell": {"a": 3.77, "c": 11.323}, "sites": [["Fe", "2g", 0, 0, 0.3335], ["Co", "1a", 0, 0, 0], ["Rh", "1c", 0.5, 0.5, 0], ["Rh", "2e", 0, 0.5, 0.5], ["Rh", "2h", 0.5, 0.5, 0.3333], ["Rh", "4i", 0, 0.5, 0.1648]], "relaxed_in": "r²SCAN", "before_relaxation": {"source": "a calculated one from the Alexandria database", "space_group": "P4/mmm", "cell": {"a": 3.802, "c": 11.42}, "sites": [["Fe", "2g", 0, 0, 0.3336], ["Co", "1a", 0, 0, 0], ["Rh", "1c", 0.5, 0.5, 0], ["Rh", "2e", 0, 0.5, 0.5], ["Rh", "2h", 0.5, 0.5, 0.3325], ["Rh", "4i", 0, 0.5, 0.1648]]}}, "notes_on_the_results": {"notes": ["The magnetic order is undecided, since the lowest states are too close to rank with confidence."]}, "run_times": {"relaxation_and_ground_state": ["The learned potential PET-OMat, first guess at the structure, which DFT may not use (12 atoms): 9 s on 4 vCPUs (AMD EPYC).", "r²SCAN single point, 8 runs (12 atoms): from 11 s (196 k-points, light settings) to 52 s (196 k-points, spin-polarised, light settings) on 4 vCPUs, summing to 3.3 min.", "r²SCAN single point, 14 runs (spin-polarised): from 11 s (24 atoms, 100 k-points, light settings) to 56 s (24 atoms, 128 k-points, light settings) on 16 vCPUs, summing to 6.0 min.", "r²SCAN relaxation, 3 runs (spin-polarised): from 11 s (12 atoms, 256 k-points, 5 steps) to 31 s (24 atoms, 128 k-points, 4 steps) on 16 vCPUs, summing to 70 s.", "r²SCAN single point (12 atoms, 196 k-points, spin-polarised, light settings): 82 s on 4 vCPUs (Intel Xeon).", "r²SCAN single point with band energies (24 atoms, 392 k-points, bands at 96 k-points, spin-polarised): 83 s on 16 vCPUs (AMD EPYC).", "Together these used 2.6 vCPU-hours."]}}